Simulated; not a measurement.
{"formula": "BaZn3V2O8(OH)2", "space_group": "R-3m", "property": "point defect", "of": {"defect": "Si on V's site"}, "method": {"name": "HSE06 supercell at one k-point, with the atoms held where r²SCAN left them after a search in PBEsol, and corrected for its size", "program": "VASP 6.6.1, with our DFT code for the band gap and the permittivities, and pydefect 0.10.1 for the correction", "known_error": "Only two deep acceptors' levels were checked, which were 0.06 and 0.13 eV deeper than measured; it binds localised holes less deeply than our study in r²SCAN, by up to 2 eV in the widest gaps."}, "notes": ["This Si has no valence electron left to give once the defect's charge is −1, so at +1 the further holes are on the host's atoms. Only the nearest neighbours are listed, so longer bonds may be left out.", "The remaining notes are on the crystal's structure and ground state.", "In our tests on thirteen oxides of pentavalent V, the gap in r²SCAN was from 13% narrower than the measured one to 30% wider, and more often wider."], "caution": "Some of these results are doubtful; see the notes after them.", "structure": {"cell": {"a": 5.941, "c": 20.941}, "sites": [["Ba", "3a", 0, 0, 0], ["Zn", "9d", 0.5, 0, 0.5], ["V", "6c", 0, 0, 0.4121], ["O", "6c", 0, 0, 0.2102], ["O", "6c", 0, 0, 0.3326], ["O", "18h", 0.1607, 0.8393, 0.562], ["H", "6c", 0, 0, 0.2577]], "relaxed_in": "r²SCAN", "starting_structure": "a measured one from the Crystallography Open Database"}, "values": {"host_band_gap_eV": 4.66, "stable_charges": [1, 0, -1], "further_charges_may_be_stable": true, "transition_levels": [{"charges": "+1/0", "above_valence_band_eV": 0.65, "below_conduction_band_eV": 4.01}, {"charges": "0/-1", "above_valence_band_eV": 0.81, "below_conduction_band_eV": 3.85}]}, "ground_state": {"method": "r²SCAN", "program": "our DFT code", "energy_above_hull_meV_per_atom": 0, "magnetic_order": "none"}, "notes_on_the_results": {"notes": ["By its imaginary polar vibration the perfect crystal would distort at 0 K, and these numbers are for the undistorted form.", "Charges from +1 to −1 were calculated, in a supercell of 72 atoms whose images lie 9.8 Å apart. There, at one mean-value k-point, away from Γ, VASP relaxed ten defect structures with PBEsol, and then, with r²SCAN, the best at each charge that the defect held. A relaxation stops, often at its first step in the second functional, once it is predicted to gain under 4 meV more in the first or 8 meV in the second, and that gain is counted. One that runs out of steps may have up to 50 meV left. The size correction (after Kumagai and Oba) uses a static permittivity taken as 12 to 54 by axis. In our DFT code's perturbation theory with r²SCAN a polar vibration is imaginary, at 21i cm⁻¹, so the crystal has no static permittivity of its own, and that vibration is taken as real and very soft.", "VASP then ran HSE06 on three of the defect's structures and on the perfect cell, with the atoms held. Those are the states that were stable in r²SCAN or might become so, and the hybrid hasn't tested any other charge. The valence-band top is the perfect cell's highest level, moved by r²SCAN's step from its k-point to the true top, and the gap of 4.7 eV is HSE06's by our DFT code.", "As the Fermi level rises through the gap, the defect's charge goes from +1 to 0, then −1. (+1/0) lies 0.65 eV above the valence-band top and 4.01 eV below the conduction-band bottom. (0/−1) lies 0.81 eV above the valence-band top and 3.85 eV below the conduction-band bottom.", "Counting from the valence-band top, the study from r²SCAN's energies, in the same gap, has (0/−1) at 1.21 eV. That study's energy at a charge of 0 isn't plain r²SCAN's, whose self-interaction tends to spread a carrier. The trapped hole's energy is taken from its orbital, as calculated in the same structure without that carrier.", "At a charge of −1, it has 4 O at 1.62 to 1.66 Å, where V had 4 O at 1.67 to 1.74 Å. At a charge of 0, with one unpaired electron and 74% of the atoms' spin on one O, it has 4 O at 1.63 to 1.68 Å, where V had 4 O at 1.67 to 1.74 Å. At a charge of +1, it has 4 O at 1.59 to 1.68 Å, where V had 4 O at 1.67 to 1.74 Å, and lies 0.4 Å off the site, and one O atom has moved 0.9 Å off its site, and two O have formed a bond of 1.58 Å.", "At a charge of 0, HSE06 leaves a force of 1.0 eV/Å, net of any in the perfect cell, on an atom, so that state might gain up to some tenths of an eV by relaxing. With self-interaction taken out, the study in r²SCAN traps a hole 1.21 eV from the valence-band top, at a charge of 0. Methods can differ by half an eV or more on such a carrier, even on one structure.", "No starting structure put a second hole into the first one's distortion, so a state with two may lie lower than any here, which would deepen its level or add one.", "The charge 0 is stable by only 0.08 eV, which is within this method's error, so it may not be stable at all. In such a compound of V, HSE06's gap may be too wide as well as too narrow, and the levels' depths err with it."]}, "run_times": {"this_property": ["Our DFT code, r²SCAN single point (18 atoms, 50 k-points): 10 s on 4 vCPUs (AMD EPYC).", "Our DFT code, HSE06 single point with band energies (18 atoms, 25 k-points, bands at 3 k-points): 56 s on 16 vCPUs (AMD EPYC).", "Our DFT code, r²SCAN single point with band energies (18 atoms, 108 k-points, bands at 4 k-points): 11 s on 4 vCPUs (AMD EPYC).", "Our DFT code, r²SCAN DFPT Γ-point phonons, permittivity and Born charges with their ground state (18 atoms, 50 k-points, further k-points of its own for the field's response): 32 s on 16 vCPUs (AMD EPYC).", "pydefect, finite-size charge corrections, 18 runs: 2 to 3 s each on 4 vCPUs (AMD EPYC), summing to 44 s.", "Its runs, timed or not, include those on the perfect crystal, and the semilocal search for the defect's structures."]}}